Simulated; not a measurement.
{"formula": "Rb2KSbS4", "space_group": "I-42m", "property": "band gap", "method": {"name": "HSE06, without phonons or spin–orbit coupling, but for the values that name the coupling", "program": "dft", "known_error": "In our tests on 150 semiconductors to which it gave 1 to 4 eV, HSE06 missed the measured gap by 0.3 eV on average, and was up to about 1 eV too narrow in ionic ones."}, "notes": ["The change that spin–orbit coupling makes to the gap is from HSE06 made self-consistent with it.", "Coordinates of k are in the reciprocal axes of the conventional cell."], "values": {"band_gap_eV": 3.37, "gap_type": "indirect", "valence_top_at": "zone-boundary point k = (1, 0, 0)", "conduction_bottom_at": "Γ", "least_direct_gap_eV": 3.51, "least_direct_gap_at": "Γ", "band_gap_with_spin_orbit_eV": 3.36, "least_direct_gap_with_spin_orbit_eV": 3.47}, "structure": {"cell": {"a": 7.947, "c": 7.68}, "sites": [["Rb", "4c", 0, 0.5, 0], ["K", "2a", 0, 0, 0], ["Sb", "2b", 0, 0, 0.5], ["S", "8i", 0.1703, 0.1703, 0.3203]], "relaxed_in": "r²SCAN+rVV10", "starting_structure": "a calculated one from the Alexandria database"}, "ground_state": {"method": "r²SCAN+rVV10", "program": "dft", "energy_above_hull_meV_per_atom": 17, "band_gap_eV": 2.63, "band_gap_with_spin_orbit_eV": 2.62, "magnetic_order": "none"}, "run_times": {"this_property": ["HSE06 single point with band energies, 2 runs (8 atoms, bands at 1 k-point): 14 s (32 k-points) and 14 s (3×3×3 k-mesh) on 16 vCPUs (Intel Xeon).", "HSE06+SOC single point with band energies (8 atoms, 3×3×3 k-mesh, bands at 1 k-point): 52 s on 16 vCPUs (Intel Xeon).", "Together these used 21 vCPU-minutes."]}}